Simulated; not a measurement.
{"property": "core-level binding energies and their shifts (XPS)", "surface": "bare Si(100), with buckled dimers (p(2×2))", "species": "HfCl4 (hafnium tetrachloride), adsorbed whole. Its Hf is bonded to 2 Si of the surface; 2 of its Cl are each bonded to 1 Si of the surface.", "structure_from": "r²SCAN+rVV10 in our DFT code relaxed it, after a search with a learned potential. It's the lowest structure found in which the adsorbate stays whole, but the search also met a lower product of a reaction. In that functional it lies at -1.61 eV from the clean slab and the free adsorbate.", "series": ["Core levels after adsorption of compounds of Hf on bare Si(100), with buckled dimers (p(2×2)), changing the ligands", "Core levels after adsorption of the compounds MCl4 on bare Si(100), with buckled dimers (p(2×2)), changing the central atom M", "Core levels after adsorption of HfCl4 on the bare (100) faces of group IV, changing the crystal", "Core levels after adsorption of HfCl4 on Si(100), changing how the surface is ended"], "slab": "The slab was cut from the bulk crystal, with 7 atomic layers and an H-capped back. The lowest 2 layers and their H are held. Here its cell has 56 Si, 16 H, Hf and 4 Cl in all, on 1.18 nm², which makes 0.85 of the added species per nm². The p(2×2) buckling stands in for the real face's closely related c(4×2).", "definition": "A binding energy is the energy that takes one electron out of that atom's core shell, with the other electrons relaxed and the nuclei held, as in the main line of an X-ray photoelectron spectrum (XPS). It counts from the clean face's vacuum level, with the substrate's own lines held where they are on the clean face, as spectra are aligned in practice. A measured spectrum counts from the sample's Fermi level, and so lies several eV lower, so it's the distances between the lines here, the substrate's included, that compare with one. A shift is this line less the other, so that a positive one is a higher binding energy. Its initial-state part is the change in the depth of the shell's Kohn–Sham level without a hole, and its final-state part is the rest, which is negative where the hole is better screened. Satellites, multiplets and vibrations are left out.", "method": "Plane-wave PAW DFT in VASP 6.6.1, in r²SCAN, HSE06 and PBEsol, all on that one structure, with a cutoff of 450 eV, real-space projectors, Gaussian smearing of 0.05 eV, a shifted 2×2 mesh, and the Coulomb kernel cut off across the vacuum. The PAW files are Si_GW, H, Hf_sv_GW and Cl_GW. Each energy is the difference of two self-consistent total energies, with and without the hole (ΔSCF). The hole is spherical and has no spin, and the rest of the core is frozen. The runs have no spin. The electron leaves the slab. Our own classical correction turns the thin slab, with a hole in every cell, into a thick solid with one hole. It treats the hole as a charge in a layered dielectric (after Komsa and Pasquarello, Phys. Rev. Lett. 110, 095505, 2013), whose permittivity is the slab's own answer to a field in r²SCAN. With a hole the bands' fillings are held, with few or no empty bands, so VASP's warnings of too few bands and of their order are expected. The energy is minimised until a step gains under 3 meV, or for at most 16 steps (twice, if those still gain over 30), in PBEsol from the ground state's orbitals, and then in each other functional from the last one's. That aims at the state which grows out of the ground state, though where the hole pulls an empty level down, electrons can drift into it. HSE06 took one point of that mesh, plus r²SCAN's change from there to the whole mesh. Charges are Bader's, from critic2, and count the hole's own. They're only a rough guide to a shift, since a hole makes its atom's basin swell, and the border between two atoms of one element moves easily. So a species' gain of Bader electrons overstates what the hole draws from the slab, most of all where its atom is bonded to the surface. A bond here is a distance within about 0.4 Å of the sum of two covalent radii.", "scale": "The calculation gives only differences, so each functional is made to match one measured line of each element, which no shift depends on: Hf 4f7/2 at 14.2 eV from the Fermi level in hafnium (as given by the X-Ray Data Booklet), with HSE06 made to match r²SCAN on HfCl4 gas instead; Cl 2p3/2 at 207.39 eV in HCl gas (as given by Beach, 1985); Si 2p3/2 at 107.1 eV in SiH4 gas (our estimate from the 107.3 eV that Ozaki et al., 2016 give for Si 2p, which we take for the doublet's centre). ", "known_errors": "Our lab check was on bare and ended faces of Si, Ge, diamond and SiC, small organic molecules on Si and Ge, and bare III–V faces. r²SCAN missed 31 measured shifts between two lines of one element in one sample by 0.12 eV on average, or 25% of their mean size (HSE06 by 0.12 eV and PBEsol by 0.14 eV), and by 0.6 at most, and had the right sign in 24 of the 25 of 0.2 eV or more. It missed 6 distances between lines of unlike elements by 0.17 eV on average, or 0.06% (HSE06 by 0.16 eV and PBEsol by 0.24 eV), and by 0.3 at most. In a change of those from one species or surface to another it missed by 0.23 eV, or 25% of the changes' mean size. That met our own marks. It had no case like this one, with such a species on this sort of substrate, so these values' errors may be larger. A transition metal's own line in a compound is less sure: r²SCAN missed 6 measured shifts of Ti, Cr, Fe and Co between gases by 0.45 eV on average, or 18% (HSE06 by 0.30 eV). The scale of Hf is set in a metallic crystal, and carries over to other materials less well. On such scales r²SCAN's binding energies of gases were off from measurements by -0.1 to +0.1 eV for Sn, -1.2 to -0.3 eV for Ti, -1.1 to -0.3 eV for Cr, +0.3 to +0.4 eV for Fe and +0.2 to +0.9 eV for Co (at most 0.3%), and no other element was tested. A distance between such a line and another element's has that error too, and shifts between like compounds should be surer. On the molecules by which we chose the PAW files, r²SCAN's shifts differed on average from those of all-electron PySCF, whose whole core relaxes, by 0.04 eV for Hf (2%; 3 molecules; 0.25 eV in the final-state part alone), 0.09 eV for Cl (3%; 7 molecules; 0.03 eV in the final-state part alone) and 0.18 eV for Si (7%; 6 molecules; 0.11 eV in the final-state part alone). In tests on a few insulators and semiconductors, a line moved by 0.03 eV on average and 0.16 at most with the holes twice as far apart, at the same coverage (21 holes, in PBEsol); by 0.03 eV on average and 0.10 at most with a thicker slab (9 holes, in PBEsol); by 0.01 eV on average and 0.08 at most with a finer k-mesh (15 holes, in PBEsol); by 0.03 eV on average and 0.13 at most with a cutoff of 600 eV and exact projectors (9 holes, in r²SCAN). No shift of a surface species from a free molecule was checked against measurements, and such a one also has the error of the face's vacuum level. The lines are for this coverage, and include the field of the species in the other cells. In three PBEsol tests outside metals, a quarter of the coverage moved a line by 0.14 to 0.37 eV, or 14 to 27% of the species' change to the vacuum level. A line also depends on its structure: bonds 0.02 Å shorter moved one molecule's Hf 4f by 0.22 eV.", "substrate": {"about": "Its own lines are of a hole on one atom near the clean slab's middle, which is only 4 Å under its outermost atoms, moved by their initial-state shifts to the mean of that element's atoms there.", "binding_energy_eV": {"Si 2p3/2": {"r²SCAN": 104.24, "HSE06": 104.29, "PBEsol": 104.34}}, "standard_deviation_of_those_atoms'_levels_in_r²SCAN_eV": {"Si": 0.17}, "electronic_permittivity_in_the_slab's_middle_in_r²SCAN": 12.9, "change_of_the_vacuum_level_from_the_clean_face's_in_r²SCAN_eV": 0.24}, "lines": [{"line": "Hf 4f7/2", "atom": "Hf1", "which_is": "Hf in HfCl4, bonded to 4 Cl, and to 2 Si of the surface", "atoms_like_it_with_itself": 1, "bond_lengths_ang": {"Cl": [2.32, 2.32, 2.54, 2.54], "surface Si": [2.99, 2.99]}, "height_over_the_clean_face's_outermost_heavy_atom_ang": 2.0, "doubt": "Its energy was slow to settle, probably as electrons drifted into a level that the hole pulls down. So every functional's value may include some or all of that transfer, and a measured line may be split, or lie higher. ", "binding_energy_eV": {"r²SCAN": 22.21, "HSE06": 22.24, "PBEsol": 21.79}, "shifts": [{"from": "free HfCl4's Hf bonded to 4 Cl", "eV": {"r²SCAN": -2.06, "HSE06": -2.02, "PBEsol": -2.1}, "initial-state_part_in_r²SCAN_eV": 0.38, "final-state_part_in_r²SCAN_eV": -2.44}], "in_r²SCAN": {"bader_charge_without_and_with_the_hole_e": [2.22, 2.0], "species'_gain_of_bader_electrons_with_the_hole": 0.71, "correction_for_the_hole's_images_already_included_eV": 2.68}}, {"line": "Cl 2p3/2", "atom": "Cl2", "which_is": "Cl in HfCl4, bonded to Hf, and to Si of the surface", "atoms_like_it_with_itself": 2, "bond_lengths_ang": {"Hf": [2.54], "surface Si": [2.28]}, "height_over_the_clean_face's_outermost_heavy_atom_ang": 1.6, "binding_energy_eV": {"r²SCAN": 204.91, "HSE06": 204.89, "PBEsol": 204.81}, "shifts": [{"from": "free HfCl4's Cl bonded to Hf", "eV": {"r²SCAN": -1.21, "HSE06": -1.26, "PBEsol": -1.33}, "initial-state_part_in_r²SCAN_eV": 0.95, "final-state_part_in_r²SCAN_eV": -2.16}], "in_r²SCAN": {"bader_charge_without_and_with_the_hole_e": [-0.7, -0.04], "species'_gain_of_bader_electrons_with_the_hole": 0.26, "correction_for_the_hole's_images_already_included_eV": 2.66}}, {"line": "Cl 2p3/2", "atom": "Cl3", "which_is": "Cl in HfCl4, bonded to Hf", "atoms_like_it_with_itself": 2, "bond_lengths_ang": {"Hf": [2.32]}, "height_over_the_clean_face's_outermost_heavy_atom_ang": 3.6, "doubt": "Its energy was slow to settle, probably as electrons drifted into a level that the hole pulls down. So every functional's value may include some or all of that transfer, and a measured line may be split, or lie higher. ", "binding_energy_eV": {"r²SCAN": 203.79, "HSE06": 203.78, "PBEsol": 203.79}, "shifts": [{"from": "free HfCl4's Cl bonded to Hf", "eV": {"r²SCAN": -2.34, "HSE06": -2.37, "PBEsol": -2.35}, "initial-state_part_in_r²SCAN_eV": -0.44, "final-state_part_in_r²SCAN_eV": -1.9}], "in_r²SCAN": {"bader_charge_without_and_with_the_hole_e": [-0.57, 0.08], "species'_gain_of_bader_electrons_with_the_hole": 0.38, "correction_for_the_hole's_images_already_included_eV": 2.99}}, {"line": "Si 2p3/2", "atom": "Si4", "which_is": "surface Si bonded to 3 Si, and to Cl of the species", "atoms_like_it_with_itself": 2, "bond_lengths_ang": {"Si": [2.33, 2.35, 2.39], "species Cl": [2.28]}, "height_over_the_clean_face's_outermost_heavy_atom_ang": -0.6, "binding_energy_eV": {"r²SCAN": 105.03, "HSE06": 105.13, "PBEsol": 105.04}, "shifts": [{"from": "the substrate's own line", "eV": {"r²SCAN": 0.78, "HSE06": 0.84, "PBEsol": 0.7}, "initial-state_part_in_r²SCAN_eV": 0.71, "final-state_part_in_r²SCAN_eV": 0.07}], "in_r²SCAN": {"bader_charge_without_and_with_the_hole_e": [-0.01, -0.76], "correction_for_the_hole's_images_already_included_eV": 2.45}}, {"line": "Si 2p3/2", "atom": "Si5", "which_is": "surface Si bonded to 3 Si, and to Hf of the species", "atoms_like_it_with_itself": 2, "bond_lengths_ang": {"Si": [2.37, 2.39, 2.4], "species Hf": [2.99]}, "height_over_the_clean_face's_outermost_heavy_atom_ang": -0.1, "binding_energy_eV": {"r²SCAN": 103.82, "HSE06": 103.91, "PBEsol": 103.98}, "shifts": [{"from": "the substrate's own line", "eV": {"r²SCAN": -0.42, "HSE06": -0.38, "PBEsol": -0.36}, "initial-state_part_in_r²SCAN_eV": -0.39, "final-state_part_in_r²SCAN_eV": -0.03}], "in_r²SCAN": {"bader_charge_without_and_with_the_hole_e": [0.0, -1.2], "correction_for_the_hole's_images_already_included_eV": 2.46}}], "agreement_of_the_functionals": {"shifts_whose_sign_they_agree_on": 5, "shifts_whose_sign_they_disagree_on": 0, "their_mean_span": "0.09 eV, or 6% of the shifts' mean size"}, "clean_face's_top_atoms'_binding_energies_in_r²SCAN_eV": ["Si bonded to 3 Si, 0.0 Å deep: 103.74", "Si bonded to 4 Si, 1.5 Å deep: 104.27", "Si bonded to 3 Si, 0.7 Å deep: 104.46"], "structure": {"about": "In Å, with z along the outward normal. The atoms with lines are numbered, and the rest of the species and the slab's nearest atoms follow.", "cell_ang": [[10.872, 0.0, 0.0], [0.0, 10.872, 0.0], [0.0, 0.0, 23.0]], "atoms": ["Hf1 0.00 0.00 0.00", "Cl2 -2.49 0.19 -0.45", "Cl3 0.08 -1.70 1.58", "Si4 2.17 0.54 -2.59", "Si5 -0.39 -2.07 -2.12", "Cl -0.08 1.70 1.58", "Cl 2.49 -0.19 -0.45", "Si -2.16 -0.54 -2.59", "Si 1.24 -1.31 -3.66", "Si 4.09 1.52 -3.49", "Si 0.39 2.07 -2.12", "Si -1.33 -3.88 -3.39", "Si 2.70 2.71 -4.98", "Si 0.00 0.00 -5.13", "Si 1.33 3.88 -3.39"]}, "run_times": ["the ground state of a slab in VASP, in PBEsol and then r²SCAN, with its answer to a field (77 atoms): 468 s on 16 vCPUs (AMD EPYC).", "the ground state of a slab in VASP, in PBEsol and then r²SCAN and then HSE06 (77 atoms): 482 s on 16 vCPUs (Intel Xeon).", "a core hole of a slab in VASP, in PBEsol and then r²SCAN, 5 runs (77 atoms): 249 to 355 s each on 16 vCPUs (AMD EPYC).", "a core hole of a slab in VASP, in PBEsol and then r²SCAN and then HSE06, 5 runs (77 atoms): 326 to 506 s each on 16 vCPUs (AMD EPYC, Intel Xeon)."]}